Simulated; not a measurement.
{"formula": "C10H11ClO2", "space_group": "P-1", "property": "band gap", "method": {"name": "HSE06, without phonons or spin–orbit coupling, but for the values that name the coupling", "program": "dft", "known_error": "In our tests on crystals of molecules or rare-gas atoms, HSE06's gap was 2 to 4.6 eV narrower than our G₀W₀'s and 3.8 narrower than one measured band gap, though 0.3 above one edge of absorption."}, "notes": ["HSE06's band edges were sought on its k-mesh, at points where the ground state's bands lie at or near their edges, and where its own levels pointed to a narrower gap. So a place that symmetry doesn't fix is usually taken from those bands, and is only rough.", "Coordinates of k are in the reciprocal axes of the conventional cell."], "structure": {"cell": {"a": 7.472, "b": 7.736, "c": 8.67, "alpha": 109.2, "beta": 104.64, "gamma": 100.01}, "sites": [["C", "2i", 0.0007, 0.2263, 0.472], ["C", "2i", 0.0199, 0.7746, 0.8098], ["C", "2i", 0.0954, 0.8494, 0.7056], ["C", "2i", 0.1511, 0.3743, 0.265], ["C", "2i", 0.1711, 0.376, 0.5489], ["C", "2i", 0.2089, 0.3908, 0.8585], ["C", "2i", 0.2432, 0.4483, 0.4412], ["C", "2i", 0.2867, 0.9716, 0.0608], ["C", "2i", 0.2759, 0.466, 0.7375], ["C", "2i", 0.3598, 0.012, 0.2503], ["H", "2i", 0.0623, 0.8317, 0.4496], ["H", "2i", 0.1385, 0.4893, 0.9256], ["H", "2i", 0.2078, 0.4309, 0.183], ["H", "2i", 0.2277, 0.964, 0.76], ["H", "2i", 0.1084, 0.2487, 0.7965], ["H", "2i", 0.2521, 0.0404, 0.3122], ["H", "2i", 0.2773, 0.1055, 0.0462], ["H", "2i", 0.3355, 0.3933, 0.9566], ["H", "2i", 0.3737, 0.5656, 0.4996], ["H", "2i", 0.3835, 0.9124, -0.0034], ["H", "2i", 0.488, 0.1334, 0.3136], ["O", "2i", 0.1012, 0.8353, 0.9833], ["O", "2i", 0.4176, 0.6056, 0.7972], ["Cl", "2i", 0.4288, 0.813, 0.2874]], "relaxed_in": "r²SCAN+rVV10", "starting_structure": "a measured one from the Crystallography Open Database"}, "values": {"band_gap_eV": 4.05, "gap_type": "indirect, but nearly direct", "valence_top_at": "zone-boundary point k = (0.5, 0.5, −0.5)", "conduction_bottom_at": "near k = (−0.02, 0.18, 0.07)", "least_direct_gap_eV": 4.06, "least_direct_gap_at": "near k = (−0.02, 0.18, 0.07)", "band_gap_with_spin_orbit_eV": 4.05}, "ground_state": {"method": "r²SCAN+rVV10", "program": "dft", "energy_above_hull_meV_per_atom": 192, "band_gap_eV": 3.22, "magnetic_order": "none"}, "notes_on_the_results": {"notes": ["Spin–orbit coupling doesn't change the gap in r²SCAN on this structure, and so is taken not to change HSE06's.", "The remaining notes are on the crystal's structure and ground state.", "Its volume ends 10% smaller than in the measured structure from which it began. The calculation leaves out thermal and zero-point expansion."]}, "run_times": {"this_property": ["HSE06 single point with band energies (48 atoms, 18 k-points, bands at 10 k-points): 46 s on 16 vCPUs (AMD EPYC).", "r²SCAN single point, 2 runs (48 atoms): 6 s (3×3×3 k-mesh) and 17 s (100 k-points) on 16 vCPUs (AMD EPYC).", "r²SCAN single point with band energies, 3 runs (48 atoms, 3×3×3 k-mesh): from 12 s (bands at 54 k-points) to 26 s (bands at 126 k-points) on 16 vCPUs (AMD EPYC), summing to 54 s.", "r²SCAN+SOC single point with band energies (48 atoms, 3×3×3 k-mesh, with a search for the band edges over many further k-points): 17 s on 16 vCPUs (AMD EPYC).", "Together these used 37 vCPU-minutes.", "Of these, the runs added for a study of the band edges with spin–orbit coupling (methods run: r²SCAN, r²SCAN+SOC) used 25 vCPU-minutes.", "A calculation may also rest on runs that weren't added for it."]}}